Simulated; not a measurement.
{"formula": "NaSmP2S6", "space_group": "P2_1/c", "property": "relaxed structure and ground state", "method": {"name": "r²SCAN-L", "program": "VASP 6.6.1", "in_general": "The crystal is relaxed with density functional theory in VASP, a plane-wave PAW code, using r²SCAN-L, a meta-GGA functional that takes the density's Laplacian in place of the orbitals' kinetic energy, with spin. DFT starts from a learned potential's guess (PET-MAD or PET-OMat) where that lies near the starting structure, and from the starting structure too where the guess goes far. A few collinear magnetic orders are tried wherever a moment survives, and the relaxation keeps the starting symmetry unless such an order lowers it. All this is at 0 K, for perfectly ordered crystals, without zero-point energy, spin–orbit coupling, a Hubbard U or long-range dispersion forces. VASP gives the energies, forces and stresses, and our own optimiser moves the atoms and the cell, with the stress corrected for the finite cutoff. With moments it converges badly in VASP at these settings. In our tests on 16 small magnets a tenth of its runs failed, and only four crystals had a result after four or more hours on 16 CPUs. Four elements that it doesn't take here converged in it to energies that seem too low by over 0.1 eV per atom, and a compound could do the same.", "caveats": ["Sm's empty 4f level may really lie below the conduction band, and narrow the gap.", "Holding 4f in the core can leave false steps in formation energy against La and Lu, which keep it in the valence. We haven't measured them in r²SCAN-L. A frozen 4f shell overstates the lanthanides' contraction. In our r²SCAN tests against measured cells, insulators' volumes were typically 2% too large with Pr or Nd and 1 to 2% too small with Dy to Tm, against 0.5% too large with Y, La or Lu.", "In our tests this functional took one or more elements, which it isn't run on, to energies that seem too low by over 0.1 eV per atom. A compound could do the same.", "Our PAW files hold the 4f electrons of Sm in the core, as those of a trivalent ion, so its 4f moments and levels are left out unless a method treats that shell by name."]}, "notes": ["Sm is calculated as trivalent, with its 4f electrons held in the core, so their moment and levels are left out."], "values": {"volume_Å3_per_atom": 22.11, "density_g_per_cm3": 3.21, "formation_energy_eV_per_atom": -1.045, "band_gap_eV": 2.96, "least_direct_gap_eV": 3.02, "magnetic_order_without_4f_moments": "none"}, "structure": {"cell": {"a": 11.696, "b": 7.341, "c": 11.096, "beta": 111.86}, "sites": [["Na", "4e", 0.1451, 0.1118, 0.3758], ["Sm", "4e", 0.3469, 0.6111, 0.5888], ["P", "4e", 0.191, 0.6148, 0.2431], ["P", "4e", 0.3235, 0.1032, 0.747], ["S", "4e", 0.0854, 0.5048, 0.3292], ["S", "4e", 0.1201, 0.6992, 0.0574], ["S", "4e", 0.2176, 0.2032, 0.129], ["S", "4e", 0.3042, 0.686, 0.8507], ["S", "4e", 0.4062, 0.1869, 0.9345], ["S", "4e", 0.4493, 0.5208, 0.186]], "relaxed_in": "r²SCAN-L", "starting_structure": "a measured one from the Crystallography Open Database", "before_relaxation": {"space_group": "P2_1/c", "cell": {"a": 11.579, "b": 7.299, "c": 11.072, "beta": 111.3}, "sites": [["Na", "4e", 0.1397, 0.109, 0.3791], ["Sm", "4e", 0.3461, 0.6099, 0.5906], ["P", "4e", 0.1927, 0.6145, 0.2493], ["P", "4e", 0.3232, 0.1036, 0.7495], ["S", "4e", 0.0879, 0.5068, 0.3385], ["S", "4e", 0.1191, 0.7004, 0.0651], ["S", "4e", 0.216, 0.2029, 0.1333], ["S", "4e", 0.307, 0.6853, 0.8547], ["S", "4e", 0.407, 0.1877, 0.9356], ["S", "4e", 0.4491, 0.5197, 0.1857]]}}, "measured": ["Measured at an unlisted temperature: a = 11.579 Å, b = 7.299 Å, c = 11.072 Å and β = 111.30° (Goh et al., Journal of Solid State Chemistry 160, 195, 2001; COD 1526110). The relaxed volume is 1.4% larger. In the measured cell, the relaxed fractional coordinates put every atom within 0.10 Å of its measured place."], "notes_on_the_results": {"notes": ["Relaxed NaSmP₂S₆: space group P2_1/c, 40 atoms in the primitive cell, 22.11 Å³ per atom, 3.21 g/cm³", "Neighbours: Na has 8 S at 2.91 to 3.51 Å [1 more S at 4.04 Å]. Sm has 9 S at 2.88 to 3.42 Å. P1 and P2 have 3 S at 1.99 to 2.05 Å and 1 P at 2.22 Å. S1 has 1 P at 1.99 Å, 2 Na at 2.91 and 2.97 Å and 1 Sm at 3.42 Å. S2 has 1 P at 2.01 Å, 1 Sm at 2.90 Å and 2 Na at 3.13 and 3.51 Å. S3 has 1 P at 2.02 Å, 1 Sm at 2.88 Å and 2 Na at 2.95 and 3.22 Å. S4 and S5 have 1 P at 2.04 Å, 2 Sm at 2.91 to 3.17 Å and 1 Na at 2.95 to 3.23 Å. S6 has 1 P at 2.05 Å and 2 Sm at 2.90 and 2.99 Å. The shortest Sm–P distance is 3.55 Å and Na–P 3.60 Å.", "Formation energy: −1.045 eV per atom, from bcc Na (space group Im-3m), rhombohedral Sm (space group R-3m), black P (space group Cmce; measured enthalpies usually start from red P or else from white P, which lies higher) and orthorhombic S₈ (space group Fddd).", "Holding 4f in the core can leave false steps in formation energy against La and Lu, which keep it in the valence. We haven't measured them in r²SCAN-L. A frozen 4f shell overstates the lanthanides' contraction. In our r²SCAN tests against measured cells, insulators' volumes were typically 2% too large with Pr or Nd and 1 to 2% too small with Dy to Tm, against 0.5% too large with Y, La or Lu. Sm's empty 4f level may really lie below the conduction band, and narrow the gap.", "Magnetism: no moments survive from a start with parallel spins. Sm's 4f moment is left out, since its 4f electrons are held in the core.", "Band gap (r²SCAN-L): 2.96 eV, indirect, from a point near k = (0.36, 0.24, −0.37) to a point near k = (0.02, 0, −0.39). At their nearest, the two edges' k-points lie 0.29 Å⁻¹ apart. The least direct gap is 3.02 eV, at Γ. Here k is in the reciprocal axes of the conventional cell."]}, "run_times": {"this_calculation": ["The learned potential PET-OMat, first guess at the structure, which DFT may not use (40 atoms): 16 s on 4 vCPUs (AMD EPYC).", "VASP, r²SCAN-L single point, 2 runs (40 atoms): 10 min (9 k-points, spin-polarised, light settings) and 14 min (24 k-points) on 16 vCPUs (AMD EPYC).", "The learned potential PET-OMat, finite-difference Hessian to precondition DFT's relaxation (40 atoms): 16 s on 4 vCPUs (AMD EPYC).", "VASP, r²SCAN-L relaxation (40 atoms, 9 k-points, 4 steps): 22 min on 16 vCPUs (AMD EPYC).", "VASP, r²SCAN-L single point with band energies (40 atoms, 12 k-points, bands at 101 k-points): 46 min on 16 vCPUs (Intel Xeon).", "Together these used 25 vCPU-hours."]}}